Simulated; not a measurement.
{"material": "amorphous Zr₅₀Ti₃₉Nb₁₁ oxide", "nominal_atomic_percent": {"Nb": 3.6, "O": 67.27, "Ti": 12.77, "Zr": 16.37}, "how_its_cells_were_made": "The learned potential PET-MAD-S 1.6 cooled 6 melts of about 101 atoms (starting temperature 3400 to 3800 K) at 75 to 84 K/ps, with its pressure corrected to DFT's, to 45% of their starting temperature, and then to 300 K in a few ps. VASP, in r²SCAN+rVV10 without spin, then relaxed each glass's atoms and volume at 0 K. Springs kept the hot anions from pairing. So fast a quench leaves more disorder than a real glass has, and the composition may really crystallise or unmix.", "cell": "Number 3 of 6. One cell's values scatter about the glass's.", "atoms_in_the_cell": {"Nb": 4, "O": 70, "Ti": 13, "Zr": 17}, "structure": {"method": "A learned potential's quench, last relaxed in r²SCAN+rVV10 by our DFT code.", "cubic_cell_side_angstrom": 10.932, "positions_angstrom": {"Nb": [[7.11, 1.46, 2.85], [4.79, 7.12, 1.64], [7.72, 0.79, 10.72], [6.43, 4.1, 9.4]], "O": [[0.49, 1.72, 3.95], [10.31, 1.89, 1.64], [1.61, 3.32, 0.55], [3.22, 4.52, 2.62], [1.06, 9.44, 3.28], [7.0, 2.06, 1.07], [9.69, 10.33, 4.51], [6.8, 1.62, 5.02], [7.89, 7.62, 8.45], [1.95, 1.77, 6.87], [0.06, 2.97, 9.21], [4.16, 5.71, 4.83], [9.51, 1.01, 10.04], [4.67, 9.79, 5.15], [3.49, 9.43, 10.38], [10.58, 7.18, 3.78], [7.29, 10.02, 6.01], [6.97, 5.13, 7.93], [9.23, 4.42, 4.18], [5.28, 2.67, 8.19], [10.93, 6.33, 1.16], [5.74, 9.55, 8.52], [2.03, 7.8, 5.24], [8.28, 0.02, 1.75], [1.48, 10.56, 5.52], [3.12, 10.06, 7.73], [7.25, 5.16, 10.74], [4.36, 5.17, 7.45], [8.71, 2.71, 6.22], [7.52, 8.27, 3.62], [7.57, 9.74, 10.58], [8.87, 1.72, 3.7], [1.36, 5.55, 6.24], [1.62, 0.66, 9.55], [6.98, 3.54, 3.27], [0.57, 9.31, 9.36], [2.05, 6.81, 2.77], [5.91, 7.51, 5.94], [7.8, 2.77, 9.54], [1.49, 5.78, 10.05], [4.52, 1.24, 6.29], [9.46, 4.16, 1.52], [8.37, 6.6, 2.07], [5.6, 5.81, 2.59], [10.9, 6.69, 8.1], [4.18, 8.45, 2.81], [9.32, 7.43, 5.86], [9.0, 7.61, 10.85], [3.18, 0.49, 3.89], [6.07, 0.8, 9.89], [3.01, 3.26, 5.0], [2.31, 4.15, 8.37], [5.71, 3.89, 5.52], [6.31, 10.71, 3.46], [9.89, 5.43, 9.88], [3.51, 6.3, 0.52], [0.45, 8.85, 6.96], [9.99, 9.09, 1.93], [7.74, 0.92, 7.71], [2.79, 7.39, 8.21], [1.31, 8.33, 0.56], [0.98, 0.07, 1.07], [5.1, 7.25, 9.29], [9.89, 4.4, 7.54], [4.74, 4.34, 10.14], [0.76, 4.44, 3.14], [5.09, 1.98, 3.16], [7.57, 5.51, 5.6], [6.2, 7.9, 0.68], [10.24, 0.75, 7.14]], "Ti": [[0.58, 7.82, 2.2], [7.6, 3.57, 5.02], [3.98, 8.88, 8.74], [1.73, 9.98, 10.62], [4.99, 0.73, 4.58], [5.56, 5.72, 6.18], [6.39, 8.97, 4.93], [8.9, 5.57, 0.55], [6.69, 8.27, 9.56], [10.24, 3.35, 2.98], [1.46, 7.23, 7.0], [1.93, 1.46, 4.97], [0.47, 4.68, 8.67]], "Zr": [[8.69, 6.45, 4.05], [8.6, 0.66, 5.74], [10.89, 7.39, 10.14], [4.88, 4.03, 3.55], [8.09, 8.68, 1.48], [9.32, 2.36, 8.18], [2.94, 9.35, 4.19], [1.16, 10.79, 7.63], [10.84, 8.82, 5.06], [5.83, 0.68, 7.89], [2.18, 5.49, 4.38], [0.5, 1.82, 10.87], [10.41, 0.13, 2.62], [3.51, 5.69, 9.34], [3.61, 3.13, 7.02], [8.81, 6.18, 7.39], [1.78, 5.12, 1.26]]}}, "density": {"method": "The volume that VASP's r²SCAN+rVV10 gave after the learned potential's quench.", "known_error": "It was 4% from the measured density (root mean square) in 45 oxide glasses and dense films.", "g_per_cm3": 4.66}, "thermal_conductivity": {"method": "Calculated by the harmonic theory of Allen and Feldman, in r²SCAN+rVV10 without spin, by our plane-wave PAW DFT code. That relaxed the cell's atoms again at its volume, to 0.003 eV/Å, and found its force constants by perturbation theory, at 500 eV and Γ. They were interpolated to 4×4×4 wavevectors, with the long-ranged forces of the Born charges. A mode's diffusivity sums its couplings to the others by the heat flux, and we gave that sum's delta function a Gaussian's standard deviation of 1.1 meV, which is four spacings of the lower half of the modes. The modes have Bose–Einstein statistics, and the structure is frozen at every temperature. Anharmonicity, the long free paths of sound waves, any electrons' heat and a film's interfaces are left out.", "known_error": "It usually reads low, and it failed its check on films. For about 55 bulk oxide glasses at room temperature, it gave a median 0.8 of the measured value, and 0.65 to 1.1 for eight in ten. About a quarter of those were measured as diffusivities, which we multiplied by our own heat capacities. For 19 oxide and nitride films the median was 0.8 too, but that range was 0.5 to 1.6, and it predicted the changes between one laboratory's films no better than assuming none. In–Zn and In–Ga–Zn oxides read 0.45 to 0.75, and no oxide of Hf or Zr could be checked. Other temperatures are nearly unchecked, and the cold values can be much lower still, as Si₃N₄'s was at 100 K.", "cautions": ["Some of these results are doubtful; see the notes after them."], "at_300_k_w_per_m_k": 0.977, "along_x_y_and_z_at_300_k_w_per_m_k": [0.96, 0.995, 0.976], "by_temperature_w_per_m_k": {"100 K": 0.454, "150 K": 0.65, "200 K": 0.796, "250 K": 0.901, "300 K": 0.977, "400 K": 1.07, "500 K": 1.13, "600 K": 1.16}, "notes_on_the_results": {"cautions": ["In this cell, some interpolated modes away from Γ are imaginary, and are left out."]}}, "dielectric_response": {"method": "Perturbation theory in r²SCAN+rVV10 by our DFT code, on a shifted 2×2×2 mesh, with the ions' part from the harmonic modes at Γ. One soft mode can dominate that part in a cell.", "known_error": "These weren't themselves checked against measurements. In 356 oxide cells both constants were a median 2% above those of a method in VASP, whose static constant erred by about 25% against measured oxides. That one was 1.6 to 1.8 times too high for five of nine films with much La or Zr, and only 0.4 to 0.6 of the four highest measured constants, those of Nb₂O₅, SrTa₂O₆, LaLuO₃ and a bismuth borate.", "electronic_dielectric_constant": 4.86, "static_dielectric_constant": 26.2, "mean_born_charges_e": {"Nb": 5.66, "O": -2.56, "Ti": 5.01, "Zr": 5.37}}, "run_times": ["r²SCAN+rVV10 relaxation, perturbation theory with a field and Allen–Feldman sums in our DFT code (104 atoms): 646 s on 16 vCPUs (AMD EPYC)."]}